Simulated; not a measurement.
{"formula": "Ti7W6O30", "space_group": "P1", "property": "magnetic moments under pressure", "method": {"name": "r²SCAN+U (U = 1.4 eV on Ti and 3 eV on W), from cells of slightly less and more volume with the shape and atoms relaxed, at 0 K", "program": "dft", "known_error": "In our tests of r²SCAN on three strongly magnetic metals, the net moment's fall with pressure was within 12% of the measured one in two of them, but three times too small in YFe₂, and in 29 crystals whose d ln m/d ln V was 1 or more, another meta-GGA found no magnetic order in half, and typically differed by a factor of two in the rest."}, "notes": ["The values leave out spin–orbit coupling.", "The remaining notes are on the crystal's structure and ground state.", "The magnetic orders were compared without spin–orbit coupling, which is strong on W, and can change which is lowest.", "r²SCAN+U can choose the wrong magnetic order, or give one to a crystal that really has none.", "With a U, an order of the d orbitals can distort a crystal far more than it really does."], "caution": "The crystal's structure or ground state is in some doubt; see the notes after the results.", "structure": {"cell": {"a": 5.133, "b": 8.924, "c": 23.068, "alpha": 90.03, "beta": 90.24, "gamma": 90.04}, "sites": [["Ti", "1a", 0, 0, 0], ["Ti", "1a", 0, 0.0005, 0.6801], ["Ti", "1a", 0.0003, 0.6697, 0.9692], ["Ti", "1a", 0.0084, 0.9928, 0.2695], ["Ti", "1a", 0.4969, 0.1686, 0.7055], ["Ti", "1a", 0.4981, 0.503, 0.8777], ["Ti", "1a", 0.4994, 0.1627, 0.2947], ["Ti", "1a", 0.5004, 0.1697, 0.9693], ["Ti", "1a", 0.4997, 0.4997, 0.6805], ["Ti", "1a", 0.5002, 0.5, 0.9999], ["Ti", "1a", 0.508, 0.4944, 0.27], ["Ti", "1a", 0.9963, 0.6699, 0.7059], ["Ti", "1a", 0.9984, 0.0031, 0.8778], ["Ti", "1a", 0.9995, 0.6616, 0.2951], ["W", "1a", 0.0003, 0.3306, 0.4876], ["W", "1a", 0.0034, 0.3301, 0.1891], ["W", "1a", 0.0035, 0.9991, 0.3958], ["W", "1a", 0.4966, 0.1638, 0.0985], ["W", "1a", 0.4971, 0.8353, 0.7917], ["W", "1a", 0.4996, 0.1647, 0.5786], ["W", "1a", 0.5, 0.8306, 0.4875], ["W", "1a", 0.501, 0.4965, 0.3966], ["W", "1a", 0.5041, 0.8299, 0.1888], ["W", "1a", 0.9972, 0.3349, 0.7915], ["W", "1a", 0.9968, 0.6623, 0.5793], ["W", "1a", 0.9971, 0.6634, 0.0984], ["O", "1a", 0.0783, 0.8257, 0.6418], ["O", "1a", 0.0916, 0.8223, 0.035], ["O", "1a", 0.0998, 0.1606, 0.4358], ["O", "1a", 0.1097, 0.1732, 0.8313], ["O", "1a", 0.1674, 0.4884, 0.2389], ["O", "1a", 0.1759, 0.8236, 0.2385], ["O", "1a", 0.1781, 0.1592, 0.2395], ["O", "1a", 0.1856, 0.5455, 0.0352], ["O", "1a", 0.1877, 0.4725, 0.8307], ["O", "1a", 0.1908, 0.5492, 0.6413], ["O", "1a", 0.1983, 0.8619, 0.8313], ["O", "1a", 0.2041, 0.4596, 0.4357], ["O", "1a", 0.2113, 0.8651, 0.4369], ["O", "1a", 0.2197, 0.1304, 0.6411], ["O", "1a", 0.2238, 0.1374, 0.0355], ["O", "1a", 0.2773, 0.0326, 0.9345], ["O", "1a", 0.2842, 0.0267, 0.3337], ["O", "1a", 0.2875, 0.7036, 0.5386], ["O", "1a", 0.3012, 0.2959, 0.5385], ["O", "1a", 0.303, 0.6945, 0.1364], ["O", "1a", 0.3045, 0.3034, 0.1374], ["O", "1a", 0.3126, 0.6133, 0.3333], ["O", "1a", 0.3136, 0.6261, 0.9339], ["O", "1a", 0.3152, 0.3348, 0.7349], ["O", "1a", 0.3369, 0.6774, 0.7353], ["O", "1a", 0.3378, 0.9949, 0.7351], ["O", "1a", 0.389, 0.001, 0.1366], ["O", "1a", 0.4018, 0.001, 0.5369], ["O", "1a", 0.4051, 0.3481, 0.934], ["O", "1a", 0.419, 0.3341, 0.3339], ["O", "1a", 0.5795, 0.3258, 0.6416], ["O", "1a", 0.5913, 0.3224, 0.0351], ["O", "1a", 0.5993, 0.6602, 0.4381], ["O", "1a", 0.6097, 0.6733, 0.8314], ["O", "1a", 0.6678, 0.9884, 0.2387], ["O", "1a", 0.6758, 0.3237, 0.239], ["O", "1a", 0.6782, 0.659, 0.2392], ["O", "1a", 0.6856, 0.0456, 0.0353], ["O", "1a", 0.6871, 0.9728, 0.831], ["O", "1a", 0.691, 0.048, 0.6416], ["O", "1a", 0.6988, 0.362, 0.8311], ["O", "1a", 0.6991, 0.3652, 0.4368], ["O", "1a", 0.7128, 0.9577, 0.4365], ["O", "1a", 0.7178, 0.6313, 0.6415], ["O", "1a", 0.7239, 0.6372, 0.0355], ["O", "1a", 0.7771, 0.5326, 0.9345], ["O", "1a", 0.7827, 0.5276, 0.3341], ["O", "1a", 0.7888, 0.796, 0.5383], ["O", "1a", 0.7963, 0.2019, 0.5394], ["O", "1a", 0.8022, 0.1948, 0.1366], ["O", "1a", 0.8054, 0.8034, 0.1372], ["O", "1a", 0.8122, 0.1119, 0.3336], ["O", "1a", 0.8138, 0.1263, 0.9341], ["O", "1a", 0.8149, 0.8349, 0.7353], ["O", "1a", 0.8372, 0.4949, 0.7348], ["O", "1a", 0.8377, 0.1776, 0.7351], ["O", "1a", 0.8892, 0.501, 0.1366], ["O", "1a", 0.9011, 0.5006, 0.5393], ["O", "1a", 0.9048, 0.8482, 0.9341], ["O", "1a", 0.9204, 0.8341, 0.3337]], "relaxed_in": "r²SCAN+U (U = 1.4 eV on Ti and 3 eV on W)", "starting_structure": "a calculated one from the Materials Project"}, "values": {"log_moment_slope_with_log_volume": 0.06, "hydrostatic_bulk_modulus_GPa": 92.5}, "ground_state": {"method": "r²SCAN+U", "program": "dft", "energy_above_hull_meV_per_atom": 68, "magnetic_order": "ferrimagnetic", "kind_of_order_is_decided_in_this_method": false}, "notes_on_the_results": {"notes": ["With 2% less and more volume (steps of 0.02 in ln V), and the shape and atoms relaxed, in the same magnetic order, the pressure changes by +1.91 and −1.79 GPa, which is a bulk modulus of 92.5 GPa. Each 1% of volume changes a by 0.36%, b by 0.40% and c by 0.24%, and the angles too.", "The integral of the spin density's size, which is 0.10 μB per atom, changes by −0.13% when squeezed and by +0.13% when stretched, so d ln m/d ln V is 0.06. The net moment doesn't change.", "The remaining notes are on the crystal's structure and ground state.", "The crystal's relaxation began in space group P3 with 43 atoms in the primitive cell, and didn't keep that symmetry.", "The magnetic order is undecided, since the lowest states are too close to rank with confidence.", "Against the structure on which the magnetic orders were first compared, the lowest one's relaxation shifts atoms by up to 0.09 Å.", "The magnetic order is in doubt, since the runs that ranked the orders may have filled the orbitals differently.", "The ground state's Fermi level lies about 1.0 eV above a gap of about 1.6 eV, with 8 electrons between them for every 86 atoms.", "The crystal comes out as a metal with its U, which suits insulators: a U favours moments, and an order of charges or orbitals that would open a gap can be missed."]}, "run_times": {"this_property": ["r²SCAN+U relaxation in a fixed cell, 9 runs (86 atoms, 96 k-points, spin-polarised): from 18 min (11 steps) to 51 min (10 steps) on 32 vCPUs, summing to 4.8 h."]}}